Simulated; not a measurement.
{"material": "amorphous SiO₂/largely crystalline HfO₂ with an oxide layer of 75% Sm and 25% Ta", "family": "dipole layers between amorphous silica and largely crystalline hafnia", "design": {"dopant": "Sm", "codopant": "Ta", "share": 25}, "added_cations_1e14_per_cm2": {"Sm": 5.44, "Ta": 1.81}, "method": "Learned potentials made this structure. NEP89 quenched the two films, and PET-MAD relaxed them, and then, with every mass set to 25 u, melted the middle of the stack at 5000 K, held it at 3200 K for 4.5 ps, cooled it to 1400 K in 9 ps and then to 100 K, and relaxed it. r²SCAN in our DFT code at 500 eV (PAW, Γ point, dipole correction) then relaxed it for up to 12 steps, towards 0.12 eV/Å. Atoms tagged 0 stayed where the potentials put them, and those tagged 2 moved as one body. The undoped stacks' and crystalline oxides' values were calculated beforehand in our DFT code, with the same PAW files. A threshold shift is the vacuum step of a blank, which is the same stack with a layer of HfO₂, less this stack's. The learned potential is poor for open 4f shells, so it melted Y in place of Sm, and only the DFT relaxation tells the two apart. There Sm is trivalent, with its 4f electrons held in the core, so their levels are left out of the gap.", "check_against_measurements": "This method missed its check: for six elements, differences between mean shifts were 0.32 V off, where 0.25 was allowed and predicting no change gives 0.44. That supports a large change's direction, and not its size. The other quantities are unchecked. No measured shift was compared for Sm.", "limits": "There is no silicon channel, gate metal or fixed charge, and the layer was put at the interface by hand. The potentials have no explicit long-range electrostatics. PET-MAD's energies favour large dipoles more than r²SCAN's do, so it probably exaggerates differences between layers. The slab's free faces can set its gap. The melt's height is fixed by an assumed volume for each oxide, which the added thickness mostly repeats.", "note": "This is one small glass. Its step scatters from glass to glass by 0.6 to 1.2 V, depending on the layer, so only the mean of many is a prediction. A state's shares are as our DFT code divides it among the atoms, and another division would give other shares.", "caution": "Some of these results are doubtful; see the notes after them.", "zero_of_the_shifts": "The blank only adds HfO₂ to HfO₂, which should shift nothing, yet its vacuum step lies 0.26 ± 0.05 V from that of the stack with no layer, for an unknown cause. So the zero of these shifts is unsure by about that much, and those from the blank were mostly more negative than the measured ones.", "threshold_shift_of_all_cells_V": {"mean": -0.351, "standard_error": 0.07, "cells": 128, "mean_from_the_stack_with_no_layer": -0.087}, "r2SCAN": {"vacuum_step_hafnia_less_silica_eV": -2.2, "slab_gap_eV": 3.714, "highest_filled_state_shares": {"O": 0.94, "Si": 0.04, "Hf": 0.0, "Sm": 0.02, "Ta": 0.0}, "lowest_empty_state_shares": {"O": 0.45, "Si": 0.0, "Hf": 0.54, "Sm": 0.01, "Ta": 0.0}, "threshold_shift_V": 1.315, "largest_force_left_eV_per_angstrom": 0.108, "dopants": {"Sm": {"effective_coordination_number": 5.32, "oxygen_bond_angstrom": 2.315, "share_of_its_oxygens_on_Si": 0.24, "share_of_its_oxygens_on_Hf": 0.79}, "Ta": {"effective_coordination_number": 4.42, "oxygen_bond_angstrom": 1.904, "share_of_its_oxygens_on_Si": 0.1, "share_of_its_oxygens_on_Hf": 0.8}}, "Si_O_Si_bridges": 44, "oxygens_on_one_Si": 8, "O_O_bonds": 0}, "structure_from_the_learned_potentials": {"cell_angstrom": [10.5, 10.5, 29.0], "elements": "O Si O O O O Si O O O Si O O Si O O Si Si Si O O Si O O O Si Si O Si O O O Si O O Si Si O O Si O Si O Si O O O O Si Si O O Si O O Si O O Si O O O O O O O Si O O O Si O O O Hf O O O O O Hf O O Hf O O Hf O O O Hf O O O Hf O O O Hf O Hf O O O O O O O O O O O Hf O O Hf Hf Hf O O Hf O O Hf Hf Hf Hf Hf Hf Hf O O O Hf Hf Hf O O O O O O Hf O O O Sm Sm O O O O Sm O O O O Sm O O Ta Sm Sm O O Ta", "tags": "0100100010110011011101001011001101001001100010000001001000010111011011111122122211121122122121122121112221121222221121222221212221111111211112121111111111111111111111", "positions_angstrom": [[7.891, 5.193, 6.319], [9.348, 1.758, 10.357], [6.822, 0.282, 8.048], [1.609, 0.13, 7.999], [1.852, 1.618, 10.287], [0.536, 1.276, 5.877], [8.693, 3.921, 6.983], [8.406, 7.182, 8.02], [4.007, 7.9, 9.91], [0.491, 7.145, 7.912], [8.904, 4.582, 10.099], [7.823, 1.754, 9.851], [2.058, 3.404, 5.369], [9.74, 7.282, 8.958], [9.602, 6.064, 10.073], [7.051, 8.838, 9.845], [4.563, 2.6, 8.257], [2.114, 5.486, 11.583], [10.48, 5.587, 13.754], [7.386, 4.518, 10.627], [5.439, 8.671, 7.752], [9.693, 9.339, 11.337], [3.94, 5.146, 5.23], [1.858, 6.798, 5.639], [2.374, 5.946, 10.031], [4.308, 0.776, 5.928], [6.064, 5.364, 10.981], [7.98, 3.385, 18.594], [6.03, 9.64, 8.902], [7.02, 7.79, 5.846], [2.927, 9.373, 11.856], [3.664, 1.84, 12.384], [7.302, 1.797, 8.314], [8.25, 8.834, 12.061], [4.41, 7.724, 5.484], [0.564, 7.515, 6.316], [6.856, 8.344, 11.371], [9.622, 7.086, 5.688], [4.414, 2.258, 5.18], [3.032, 2.489, 11.055], [9.618, 0.48, 11.329], [1.221, 1.483, 8.801], [6.127, 2.892, 8.355], [3.434, 6.524, 5.966], [3.112, 6.35, 12.602], [3.928, 3.719, 7.303], [5.436, 10.142, 5.571], [4.317, 1.161, 7.52], [8.194, 6.815, 6.439], [3.628, 3.622, 5.714], [8.135, 2.38, 7.03], [0.175, 8.847, 12.506], [0.884, 2.815, 6.298], [3.536, 6.479, 7.576], [10.13, 1.429, 8.989], [1.424, 10.497, 6.377], [8.848, 4.271, 8.543], [2.868, 0.084, 5.641], [5.616, 8.594, 6.135], [9.668, 3.306, 10.836], [0.703, 9.109, 6.058], [6.738, 6.764, 11.449], [2.371, 3.897, 11.598], [4.852, 10.241, 9.876], [10.112, 3.799, 6.209], [4.022, 2.735, 9.778], [3.729, 6.461, 9.233], [1.507, 2.741, 7.814], [5.026, 5.558, 9.722], [3.601, 7.076, 15.325], [4.192, 9.159, 10.945], [5.479, 8.921, 11.988], [0.632, 5.83, 12.243], [5.348, 3.007, 18.408], [10.147, 0.628, 22.291], [8.399, 10.011, 22.004], [10.295, 0.496, 20.231], [6.647, 9.689, 23.816], [8.398, 7.288, 21.812], [8.395, 2.038, 21.804], [1.77, 3.422, 20.094], [6.133, 5.192, 17.071], [8.123, 4.24, 15.664], [4.896, 8.542, 23.393], [8.177, 10.316, 18.033], [1.186, 5.998, 14.738], [1.396, 8.544, 23.396], [1.395, 4.765, 22.006], [2.736, 8.66, 19.972], [4.896, 10.012, 22.001], [8.396, 3.289, 23.39], [3.032, 1.622, 16.338], [8.397, 4.763, 22.004], [1.941, 6.407, 17.812], [8.507, 8.37, 18.481], [3.148, 1.997, 23.76], [3.151, 7.248, 23.769], [6.687, 5.491, 20.156], [6.646, 5.877, 22.295], [8.495, 6.297, 18.07], [1.496, 0.14, 15.976], [2.849, 3.588, 18.405], [4.894, 4.764, 22.005], [6.643, 7.249, 23.764], [6.645, 1.997, 23.758], [2.893, 5.486, 20.217], [8.125, 8.224, 16.411], [4.892, 7.289, 21.809], [2.586, 1.35, 19.771], [4.894, 2.038, 21.804], [10.143, 1.996, 23.763], [1.396, 10.013, 22.003], [3.146, 0.628, 22.289], [1.393, 7.291, 21.814], [7.944, 10.376, 14.553], [7.622, 6.198, 15.94], [8.398, 8.541, 23.395], [3.884, 1.698, 18.173], [3.145, 9.69, 23.816], [1.393, 2.04, 21.806], [4.895, 3.289, 23.39], [10.148, 9.688, 23.82], [10.144, 7.246, 23.772], [1.351, 10.121, 19.322], [10.146, 5.879, 22.298], [8.56, 4.999, 19.577], [1.394, 3.291, 23.392], [6.648, 0.626, 22.288], [3.145, 5.879, 22.297], [1.463, 7.008, 19.572], [0.601, 0.646, 17.732], [5.871, 1.696, 15.986], [10.445, 3.441, 19.592], [7.178, 0.041, 16.248], [6.814, 3.268, 16.953], [4.916, 8.779, 19.729], [6.645, 4.437, 23.818], [6.866, 8.454, 19.594], [3.925, 4.102, 14.913], [10.282, 5.962, 20.206], [9.161, 6.45, 14.267], [10.146, 4.436, 23.82], [4.598, 5.665, 13.893], [3.144, 4.437, 23.82], [4.86, 0.047, 18.941], [0.627, 9.064, 15.171], [2.115, 8.298, 13.531], [4.872, 5.153, 18.955], [10.098, 4.002, 13.853], [9.879, 8.641, 9.874], [0.358, 1.478, 14.936], [8.459, 1.88, 16.478], [4.154, 1.889, 14.469], [2.577, 9.552, 17.501], [0.044, 8.493, 19.054], [6.244, 6.494, 14.609], [0.322, 3.712, 16.638], [2.158, 4.932, 16.333], [4.544, 7.565, 18.156], [5.352, 4.752, 12.297], [3.906, 8.532, 16.496], [9.362, 1.65, 18.664], [9.213, 8.71, 14.277], [5.518, 9.362, 16.267], [3.172, 9.77, 14.979], [9.777, 2.938, 15.397]]}, "structure_after_r2SCAN": {"cell_angstrom": [10.5, 10.5, 29.0], "elements": "O Si O O O O Si O O O Si O O Si O O Si Si Si O O Si O O O Si Si O Si O O O Si O O Si Si O O Si O Si O Si O O O O Si Si O O Si O O Si O O Si O O O O O O O Si O O O Si O O O Hf O O O O O Hf O O Hf O O Hf O O O Hf O O O Hf O O O Hf O Hf O O O O O O O O O O O Hf O O Hf Hf Hf O O Hf O O Hf Hf Hf Hf Hf Hf Hf O O O Hf Hf Hf O O O O O O Hf O O O Sm Sm O O O O Sm O O O O Sm O O Ta Sm Sm O O Ta", "tags": "0100100010110011011101001011001101001001100010000001001000010111011011111122122211121122122121122121112221121222221121222221212221111111211112121111111111111111111111", "positions_angstrom": [[7.891, 5.193, 6.319], [9.35, 1.769, 10.339], [6.822, 0.282, 8.048], [1.609, 0.13, 7.999], [1.832, 1.59, 10.285], [0.536, 1.276, 5.877], [8.693, 3.921, 6.983], [8.406, 7.182, 8.02], [4.06, 7.858, 9.906], [0.491, 7.145, 7.912], [8.957, 4.589, 10.087], [7.822, 1.776, 9.851], [2.058, 3.404, 5.369], [9.74, 7.282, 8.958], [9.648, 6.073, 10.076], [7.039, 8.819, 9.834], [4.563, 2.6, 8.257], [2.203, 5.418, 11.522], [10.618, 5.476, 13.688], [7.454, 4.545, 10.626], [5.439, 8.671, 7.752], [9.675, 9.353, 11.277], [3.94, 5.146, 5.23], [1.858, 6.798, 5.639], [2.434, 5.872, 9.975], [4.308, 0.776, 5.928], [6.094, 5.333, 10.922], [8.168, 3.382, 18.413], [6.03, 9.64, 8.902], [7.02, 7.79, 5.846], [2.901, 9.401, 11.729], [3.699, 1.733, 12.273], [7.302, 1.797, 8.314], [8.245, 8.814, 12.014], [4.41, 7.724, 5.484], [0.564, 7.515, 6.316], [6.83, 8.332, 11.356], [9.622, 7.086, 5.688], [4.414, 2.258, 5.18], [3.028, 2.444, 11.015], [9.582, 0.488, 11.317], [1.221, 1.483, 8.801], [6.127, 2.892, 8.355], [3.434, 6.524, 5.966], [3.254, 6.237, 12.491], [3.928, 3.719, 7.303], [5.436, 10.142, 5.571], [4.317, 1.161, 7.52], [8.194, 6.815, 6.439], [3.628, 3.622, 5.714], [8.135, 2.38, 7.03], [0.192, 8.856, 12.404], [0.884, 2.815, 6.298], [3.536, 6.479, 7.576], [10.125, 1.424, 8.975], [1.424, 10.497, 6.377], [8.848, 4.271, 8.543], [2.868, 0.084, 5.641], [5.616, 8.594, 6.135], [9.707, 3.306, 10.819], [0.703, 9.109, 6.058], [6.665, 6.759, 11.459], [2.374, 3.828, 11.595], [4.85, 10.25, 9.848], [10.112, 3.799, 6.209], [4.007, 2.735, 9.758], [3.779, 6.432, 9.2], [1.507, 2.741, 7.814], [5.09, 5.534, 9.646], [3.751, 7.057, 15.065], [4.196, 9.155, 10.888], [5.47, 8.955, 11.971], [0.746, 5.845, 12.196], [5.534, 2.999, 18.36], [10.447, 0.57, 22.067], [8.7, 9.954, 21.78], [10.599, 0.427, 20.043], [6.948, 9.632, 23.592], [8.698, 7.23, 21.588], [8.695, 1.981, 21.581], [2.047, 3.332, 19.919], [6.332, 5.139, 16.903], [8.17, 4.085, 15.422], [5.196, 8.484, 23.17], [8.436, 10.201, 17.941], [1.331, 5.787, 14.679], [1.696, 8.486, 23.173], [1.696, 4.708, 21.783], [3.033, 8.568, 19.738], [5.196, 9.955, 21.778], [8.696, 3.232, 23.167], [3.073, 1.665, 16.128], [8.697, 4.705, 21.781], [2.291, 6.218, 17.609], [8.759, 8.258, 18.324], [3.448, 1.939, 23.537], [3.451, 7.19, 23.545], [7.025, 5.484, 19.974], [6.947, 5.819, 22.072], [8.795, 6.204, 17.842], [1.612, 0.093, 15.776], [3.041, 3.426, 18.212], [5.194, 4.707, 21.782], [6.943, 7.191, 23.54], [6.946, 1.94, 23.535], [3.127, 5.403, 20.024], [8.158, 8.177, 16.325], [5.193, 7.232, 21.585], [2.931, 1.209, 19.58], [5.194, 1.981, 21.581], [10.443, 1.938, 23.54], [1.696, 9.956, 21.78], [3.446, 0.57, 22.066], [1.693, 7.234, 21.591], [7.888, 10.405, 14.515], [7.787, 6.086, 15.761], [8.698, 8.484, 23.171], [4.188, 1.626, 17.882], [3.445, 9.632, 23.593], [1.693, 1.983, 21.583], [5.195, 3.232, 23.167], [10.448, 9.63, 23.596], [10.444, 7.188, 23.549], [1.638, 10.055, 19.118], [10.446, 5.822, 22.075], [8.862, 4.948, 19.378], [1.695, 3.234, 23.169], [6.948, 0.568, 22.065], [3.445, 5.822, 22.074], [1.741, 6.932, 19.308], [0.851, 0.584, 17.562], [5.831, 1.518, 16.25], [10.717, 3.43, 19.457], [7.252, -0.099, 16.275], [6.937, 3.191, 16.85], [5.169, 8.752, 19.517], [6.946, 4.38, 23.595], [7.098, 8.33, 19.406], [4.2, 3.949, 14.812], [10.569, 5.932, 19.987], [9.316, 6.356, 14.208], [10.446, 4.379, 23.597], [4.738, 5.546, 13.796], [3.444, 4.38, 23.597], [5.201, -0.031, 18.649], [0.752, 8.931, 15.151], [2.172, 8.171, 13.394], [5.114, 5.182, 18.822], [10.221, 3.892, 13.714], [9.855, 8.671, 9.818], [0.282, 1.239, 14.716], [8.455, 1.766, 16.34], [4.383, 1.476, 14.296], [2.774, 9.498, 17.285], [0.333, 8.412, 18.82], [6.406, 6.4, 14.46], [0.296, 3.391, 16.503], [2.328, 4.499, 16.194], [4.795, 7.561, 17.911], [5.405, 4.614, 12.186], [4.058, 8.429, 16.304], [9.601, 1.622, 18.465], [9.261, 8.721, 14.214], [5.602, 9.293, 15.915], [3.274, 9.814, 14.751], [9.763, 2.753, 15.174]]}, "notes_on_the_results": {"known_limit": "Where our DFT code holds a lanthanide's 4f shell in the core, it uses pslibrary's PAW files with an added f projector. That projector was set by agreement with VASP, so a repeat in VASP isn't wholly independent. "}, "run_times": ["melt and quench of 2 cells with the learned potential PET-MAD, 64 runs (166 atoms): 3,091 to 5,809 s each on 4 vCPUs (AMD EPYC, Intel Xeon).", "r²SCAN relaxation in our DFT code, 128 runs (166 atoms): 147 to 1,119 s each on 16 vCPUs (AMD EPYC, Intel Xeon).", "HSE06 single point in our DFT code, 4 runs (166 atoms): 480 to 665 s each on 16 vCPUs (AMD EPYC)."]}